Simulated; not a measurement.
{"step": "SiH4* + Cl* → SiH3* + HCl*", "face": "Mo(111)", "about": "Part of a network of reactions for the thermal atomic layer deposition of Mo on itself. The slab was cut from the crystal at rev-vdW-DF2's lattice (a = 3.149 Å), and is 9.7 Å thick, with its lowest 50% of atoms held. In rev-vdW-DF2 its surface energy is 8% above that of the lowest face that was tried, (110). In rev-vdW-DF2's tests of this slab with Cl, CO and an adatom, a finer k-mesh than the energies' moved an energy of adsorption by up to 0.03 eV (1.5%), a wider cell (where the site was the same) by 0.010 eV (0.6%), and more held layers by 0.06 eV (3.7%), where the percentages are of those energies' mean size.", "method": "Plane-wave PAW DFT in our DFT code. rev-vdW-DF2 made the structures and vibrations, from starts that learned potentials proposed, and r²SCAN+rVV10, optB88-vdW and RPBE are single points on those structures. optB88-vdW is close kin to rev-vdW-DF2, so their agreement shows little, and RPBE has no dispersion, so it binds large fragments too weakly. A star marks what is adsorbed. Each fragment is alone in its cell on a clean face, where a film that grows is crowded and rough. Energies are electronic, with no zero-point energy unless they say so. The slab is Mo84, with its lowest 42 atoms held, in a cell of 1.20 nm² by 27.5 Å, with a dipole correction. Its k-mesh is 2×2 shifted for structures and 3×3 shifted for energies, which are extrapolated from a Gaussian smearing of 0.2 eV. Each energy had a search for lower electronic states. rev-vdW-DF2's also tested for a magnet, and the other methods have spin only where it found one. Reactants and products are each at their lowest found, and apart, from runs that aren't among those timed here. For a metal complex that any cycle doses, a whole silane, H2, O2, O3 and N2O, that is only among the forms in which it lands from the gas.", "search": "The learned potential PET-MAD began 36 scans and 80 guesses with the bonds half made, and refined the lowest.", "known_errors": ["Against 9 binding energies of H, O and small molecules on Ru, Rh and Ir, derived from measurements, the mean absolute error was 0.33 eV (29% of the mean size) in rev-vdW-DF2, 0.49 (43%) in r²SCAN+rVV10, 0.33 (29%) in optB88-vdW and 0.29 (25%) in RPBE. In rev-vdW-DF2, all of them were too strong. RPBE's error is mostly that of NH₃ and two alkanes, which it binds too weakly or not at all. In rev-vdW-DF2, 7 differences between them of over 0.2 eV (0.61 on average) were 25% off, and 100% had the right sign. So rev-vdW-DF2 missed our pass mark (0.2 eV and 25%, with differences under 50% off and 85% right in sign). Trends between faces are barely tested. No measured case had a halogen, a precursor or a large ligand, or was on Mo or a compound.", "A random 162 steps were searched again on PET-MAD alone, about three times as hard and from another seed. In rev-vdW-DF2 its top was over 0.1 eV lower (about 14% of a typical barrier) in 24, and that much higher in 11. Only 10 of the lower ones were converged saddles that lead to the products, and those were at most 0.5 eV lower.", "As a test of the program alone, VASP made r²SCAN+rVV10 single points on the same structures for 1099 steps of smaller fragments without spin. Its barriers differed from our DFT code's by a mean 0.004 eV (0.6% of their mean size), and by at most 0.03."], "outcome": "Its barrier is unknown, which doesn't show that the step is slow. The search with the potential found no path from these reactants to these products.", "notes": ["HCl* has no energy, as it relaxed to Cl* + H*."], "run_times": ["a search for a fragment's poses with the learned potential PET-MAD (89 atoms): 348 s on 16 vCPUs (Intel Xeon).", "a search for a step's saddles with the learned potential PET-MAD (90 atoms): 636 s on 16 vCPUs (AMD EPYC)."]}